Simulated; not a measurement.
{"formula": "La3AuSiS7", "space_group": "P6_3", "property": "surface energy and band edges", "of": {"face": "(1 0 -1 0)", "termination": "S, with S at 0.59 Å and La at 1.04 Å beneath it as cut"}, "method": {"name": "r²SCAN on a slab, with HSE06 for the band edges that are marked so", "program": "dft", "known_error": "In our tests on ten faces, ionisation energies were on average 0.4 eV off in HSE06 and 0.8 in r²SCAN, and up to 1.1 and 1.7 too low (MgO), and seven faces' affinities 0.3 and 0.4 eV off on average, and up to 0.9 and 1.2; the surface energy is untested."}, "notes": ["The cut breaks 13.0 La–S (2.92 to 3.15 Å) bonds per nm², for the two new faces together.", "The slab is bare and stoichiometric. A learned potential (PET-OMat) chose its cut and starting positions, from which r²SCAN relaxed it, with its middle held. A reconstruction may have been missed.", "The remaining notes are on the crystal's structure and ground state.", "The gap in r²SCAN is typically 20 to 30% too narrow, by our tests.", "With spin–orbit coupling a gap in r²SCAN is usually too narrow, so it needn't be nearer the real one than the gap without."], "values": {"surface_energy_J_per_m2": 0.63, "ionisation_energy_eV": 5.64, "electron_affinity_eV": 3.65, "ionisation_energy_hse06_eV": 6.09, "electron_affinity_hse06_eV": 3.5, "gap_at_face_eV": 1.99, "tensile_surface_stress_averaged_over_directions_N_per_m": 0.4, "outer_atoms_move_out_from_slab_middle_A": {"S": -0.06}}, "structure": {"cell": {"a": 10.446, "c": 5.874}, "sites": [["La", "6c", 0.1219, 0.3585, 0], ["Au", "2a", 0, 0, 0.0223], ["Si", "2b", "1/3", "2/3", 0.4115], ["S", "2b", "1/3", "2/3", 0.7702], ["S", "6c", 0.0879, 0.2636, 0.512], ["S", "6c", 0.1183, 0.5915, 0.2712]], "relaxed_in": "r²SCAN", "starting_structure": "a guess, made by putting other elements into another crystal's structure, and relaxing or resizing it with learned potentials", "slab": {"atoms": 72, "thickness_A": 27.1, "surface_cell": {"a": 5.87, "b": 10.45, "gamma": 90.0}}}, "ground_state": {"method": "r²SCAN", "program": "dft", "energy_above_hull_meV_per_atom": 0, "magnetic_order": "none"}, "notes_on_the_results": {"notes": ["The values leave out spin–orbit coupling, which takes the crystal's gap from 1.99 to 1.87 eV, and can move both band edges.", "Another cut of this face gives 0.68 J/m²."]}, "run_times": {"this_property": ["The learned potential PET-OMat, first guess at the structure, which DFT may not use (24 atoms): 10 s on 4 vCPUs (AMD EPYC).", "The learned potential PET-OMat, screening and relaxations of candidate slabs, 5 runs (at most 128 atoms): from 54 s (1 face) to 5.5 min (13 faces) on 16 vCPUs, summing to 11 min.", "r²SCAN relaxation in a fixed cell, 8 runs (cell with vacuum): from 35 s (48 atoms, 6 k-points, 5 steps) to 1.8 min (72 atoms, 3 k-points, 10 steps) on 16 vCPUs (Intel Xeon), summing to 8.6 min.", "r²SCAN single point, 26 runs: from 17 s (48 atoms, 3 k-points, cell with vacuum) to 17 min (120 atoms, 25 k-points, cell with vacuum) on 16 vCPUs (Intel Xeon), summing to 76 min.", "r²SCAN single point, 5 runs (24 atoms): from 21 s (20 k-points) to 67 s (28 k-points) on 4 vCPUs (Intel Xeon), summing to 4.3 min.", "r²SCAN single point with band energies, 4 runs (72 atoms, 8 k-points, cell with vacuum): from 2.5 min to 3.3 min (both of those: bands at 18 k-points) on 16 vCPUs (Intel Xeon), summing to 11 min.", "r²SCAN single point with band energies, 2 runs (24 atoms, bands at 1 k-point): 28 s (16 k-points) and 45 s (36 k-points) on 4 vCPUs (Intel Xeon).", "HSE06 single point (24 atoms, 36 k-points): 45 s on 32 vCPUs (Intel Xeon).", "HSE06 single point, 4 runs (48 atoms, cell with vacuum): from 3.1 min (6 k-points) to 3.7 min (3 k-points) on 16 vCPUs (Intel Xeon), summing to 14 min.", "Together these used 33 vCPU-hours.", "These runs were for 10 cuts of its faces together."]}}